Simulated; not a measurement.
{"formula": "NbMnRh2", "space_group": "Pmmn", "property": "relaxed structure and formation energy", "method": {"name": "r²SCAN", "program": "dft", "known_error": "On magnetic metals in our tests, it missed measured formation enthalpies by 0.08 eV per atom and volumes by 2% on average. Its competing phases and elements may have used any of our builds. Put on one zero, their energies agreed within 0.13 meV per atom in nine of ten, but about one magnetic run in fifty ended in another state."}, "notes": ["A learned potential took the relaxation's first steps, and DFT finished it. No distortion of lower symmetry was looked for, except any that an order of spins or orbitals brings, so the crystal may be unstable against one.", "The hull is built from a list of measured and predicted phases of these elements, in the same method. Most of those were relaxed by a learned potential and then loosely by DFT, which in a few left the potential's cell as it was.", "In our tests the cohesive energies of 22 transition metals missed by 0.4 eV per atom on average, and a compound carries its elements' errors in proportion.", "The states at the Fermi level are averaged over about 0.1 eV.", "The formation energy is relative to bcc Nb, antiferromagnetic δ-Mn (lower in r²SCAN than its usual form) and fcc Rh.", "Our list of phases has no other structure of this formula, so none was compared.", "r²SCAN can give a metal moments that are too large, or that the real one lacks, and can choose the wrong order."], "caution": "Some of these results are doubtful; see the notes after them.", "structure": {"origin_choice": 2, "cell": {"a": 4.424, "b": 5.729, "c": 4.682}, "sites": [["Nb", "2a", 0.25, 0.25, 0.1866], ["Mn", "2b", 0.25, 0.75, 0.2107], ["Rh", "4e", 0.25, 0.002, 0.6905]], "relaxed_in": "r²SCAN", "before_relaxation": {"source": "a calculated one from the Alexandria database", "space_group": "Pmmn", "origin_choice": 2, "cell": {"a": 4.441, "b": 5.709, "c": 4.737}, "sites": [["Nb", "2a", 0.25, 0.25, 0.1795], ["Mn", "2b", 0.25, 0.75, 0.2066], ["Rh", "4e", 0.25, 0.0016, 0.6896]]}}, "values": {"formation_energy_eV_per_atom": -0.474, "energy_above_hull_meV_per_atom": 0, "cohesive_energy_eV_per_atom": 5.61, "band_gap_eV": 0.0, "states_at_fermi_level_per_eV_per_atom": 0.64, "unenhanced_sommerfeld_coefficient_mJ_per_K2_per_mol_of_atoms": 1.5, "density_g_per_cm3": 9.9, "volume_Å3_per_atom": 14.83, "magnetic_order": "antiferromagnetic", "kind_of_order_is_decided_in_this_method": true, "net_moment_μB_per_formula_unit": 0.0, "dimensions_of_bonding": 3, "is_polar": false, "nearest_neighbours_Å": {"Mn–Rh": 2.67, "Nb–Rh": 2.7}, "neighbours": {"Nb": "8 Rh (4 at 2.70, 2 at 2.72 and 2 at 2.75 Å) and 4 Mn (2 at 2.87 and 2 at 2.89 Å) [anticuboctahedron]", "Mn": "8 Rh (6 at 2.67 and 2 at 2.83 Å) and 4 Nb (2 at 2.87 and 2 at 2.89 Å) [anticuboctahedron]", "Rh": "4 Mn (3 at 2.67 and 1 at 2.83 Å), 4 Nb (2 at 2.70, 1 at 2.72 and 1 at 2.75 Å) and 4 Rh (3 at 2.84 and 1 at 2.89 Å) [anticuboctahedron]"}, "lowest_mixture_of_other_formulas": [{"formula": "NbRh3", "space_group": "P6_3/mmc", "share_of_atoms": 0.4, "formation_energy_eV_per_atom": -0.582, "structure_is_from": "the Materials Project"}, {"formula": "Mn2Rh", "space_group": "Cmcm", "share_of_atoms": 0.375, "formation_energy_eV_per_atom": -0.39, "structure_is_from": "Alexandria"}, {"formula": "Nb2Rh", "space_group": "P4_2/mnm", "share_of_atoms": 0.225, "formation_energy_eV_per_atom": -0.365, "structure_is_from": "Alexandria"}], "energy_above_that_mixture_meV_per_atom": -13}, "notes_on_the_results": {"notes": ["Against the structure on which the magnetic orders were first compared, the lowest one's relaxation strains the crystal by up to 2.0% and shifts atoms by up to 0.09 Å."]}, "run_times": {"relaxation_and_ground_state": ["The learned potential PET-OMat, first guess at the structure, which DFT may not use (8 atoms): 7 s on 4 vCPUs (Intel Xeon).", "r²SCAN single point, 5 runs (8 atoms, spin-polarised): from 13 s (72 k-points) to 43 s (360 k-points, light settings) on 4 vCPUs (Intel Xeon), summing to 2.2 min.", "r²SCAN single point, 13 runs (spin-polarised): from 6 s (16 atoms, 180 k-points, light settings) to 31 s (16 atoms, 216 k-points, light settings) on 16 vCPUs, summing to 4.6 min.", "r²SCAN relaxation, 4 runs (spin-polarised): from 33 s (8 atoms, 336 k-points, 7 steps) to 42 s (16 atoms, 168 k-points, 7 steps) on 16 vCPUs (Intel Xeon), summing to 2.6 min.", "r²SCAN single point with band energies (16 atoms, 384 k-points, bands at 192 k-points, spin-polarised): 76 s on 16 vCPUs (Intel Xeon).", "Together these used 2.4 vCPU-hours."]}}